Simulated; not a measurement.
{"formula": "C9H15F3O3", "space_group": "P6_3", "property": "Bader charges", "method": {"name": "r²SCAN+rVV10, with Bader's analysis of the density", "program": "our DFT code", "known_error": "In our tests on over 100 crystals, our DFT code's and VASP's mean charges of an element differed by 0.01 e in the median, and by about 0.3 e at most, in perchlorates, where our DFT code's match a calculation with all the electrons."}, "notes": ["Sites are numbered by element in the order of the structure's list, and are given only where an element's atoms differ by 0.05 e or more.", "A Bader charge is not an oxidation state: in a salt it's usually smaller, and in an alloy it also counts how the atoms share the space.", "Our own script averages the atoms' charges, and gives any maximum of the density on a bond between two like atoms of a non-metal or metalloid to those atoms.", "The remaining notes are on the crystal's structure and ground state.", "In a crystal of molecules, the gap in r²SCAN+rVV10 was typically 35 to 45% narrower than by G₀W₀ in our tests."], "values": {"mean_charges_e": {"C": 0.51, "H": 0.05, "O": -1.12, "F": -0.68}, "charges_of_unlike_sites_e": {"C1": 0.48, "C2": 0.51, "C3": 0.54, "H1": 0.04, "H2": 0.02, "H3": 0.04, "H4": 0.08, "H5": 0.09}, "mean_basin_volumes_Å3": {"C": 7.0, "H": 6.5, "O": 13.8, "F": 13.7}}, "structure": {"cell": {"a": 11.264, "c": 4.58}, "sites": [["C", "6c", 0.0631, 0.2955, 0], ["C", "6c", 0.1828, 0.5942, 0.1128], ["C", "6c", 0.2565, 0.5178, 0.0209], ["H", "6c", -0.0157, 0.3167, 0.0817], ["H", "6c", 0.0345, 0.1907, 0.0592], ["H", "6c", 0.0678, 0.3058, 0.7618], ["H", "6c", 0.0799, 0.5465, 0.0186], ["H", "6c", 0.2564, 0.5173, 0.7808], ["O", "6c", 0.1894, 0.8069, 0.1287], ["F", "6c", 0.1637, 0.5836, 0.4176]], "relaxed_in": "r²SCAN+rVV10", "starting_structure": "a measured one from the Crystallography Open Database"}, "ground_state": {"method": "r²SCAN+rVV10", "program": "our DFT code", "energy_above_hull_meV_per_atom": 264, "magnetic_order": "none"}, "notes_on_the_results": {"notes": ["The basins leave out 4% of the cell, where the density is under 0.001 electrons per bohr³.", "The remaining notes are on the crystal's structure and ground state.", "Its volume ends 6% smaller than in the measured structure from which it began. The calculation leaves out thermal and zero-point expansion."]}, "run_times": {"this_property": ["Our DFT code, r²SCAN+rVV10 single point with Bader charges (60 atoms, 128 k-points): 29 s on 16 vCPUs (AMD EPYC)."]}}